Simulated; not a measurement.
{"formula": "CaZn2Ga6", "space_group": "P4/mmm", "property": "optical response and colour of a metal", "method": {"name": "r²SCAN", "program": "dft", "known_error": "In our tests on 21 metals, its reflectance near 633 nm missed the measured one by 4 percentage points in the median, but by 19 to 28 in copper, TiN and AuAl₂, and in an earlier test by 38 in VN."}, "notes": ["The spectrum is that of independent particles, without local fields or spin–orbit coupling. The free electrons' damping isn't calculated, but taken as 0.1 eV. The transitions between bands are smeared by 0.1 eV, and their lifetimes, which would smooth peaks and dips, are left out.", "A reflectance is a flat surface's at normal incidence, and the colour is that of its mirror reflection in daylight. They and ε are means over polarisations. The film is free-standing and has that mean ε, and the sunlight is AM1.5G. The sphere is far smaller than the wavelength, and a value for a range is a mean over photon energy.", "The lowest plasmon is taken as the first energy at which ε₁ rises through zero with an ε₂ under 2, or under 5 if that zero is sharp. The strongest peak of energy loss can lie far higher. Over 8 eV ε₁ often grazes zero, so the plasmon can be many eV wide, and another zero could have counted. Its energy hasn't been tested against measurement."], "values": {"unscreened_plasma_energy_of_free_electrons_eV": 7.28, "least_unscreened_plasma_energy_over_polarisations_eV": 5.25, "polarisation_of_plasmon_and_onset": "across c", "lowest_plasmon_eV": 13.3, "interband_onset_eV": null, "reflectance_percent": {"450 nm": 81, "550 nm": 81, "633 nm": 80, "650 nm": 80}, "permittivity_at_633_nm": {"ε1": -29, "ε2": 35}, "interband_ε2": {"0.5 eV": 119, "0.75 eV": 70, "1 eV": 65, "1.25 eV": 67, "1.5 eV": 50, "2 eV": 33, "3 eV": 14, "5 eV": 2.4}, "plasmonic_quality_−ε1/ε2_at_633_nm": 0.83, "colour_CIELAB": {"L*": 92, "a*": 0, "b*": 0, "C*": 0}, "sunlight_absorbed_by_an_opaque_piece_percent": 20, "daylight_through_a_10_nm_film_percent": 10, "width_of_hyperbolic_range_eV": 0.0, "absorption_of_a_small_sphere_in_water_um2_per_um3": {"400 to 700 nm": 5.6, "700 to 1350 nm": 1.8}, "mean_interband_ε2_from_800_to_2500_nm": 70}, "structure": {"cell": {"a": 4.124, "c": 9.75}, "sites": [["Ca", "1a", 0, 0, 0], ["Zn", "2h", 0.5, 0.5, 0.1252], ["Ga", "1b", 0, 0, 0.5], ["Ga", "1d", 0.5, 0.5, 0.5], ["Ga", "4i", 0, 0.5, 0.2863]], "relaxed_in": "r²SCAN", "starting_structure": "a calculated one from the Alexandria database"}, "ground_state": {"method": "r²SCAN", "program": "dft", "energy_above_hull_meV_per_atom": 157, "magnetic_order": "none"}, "notes_on_the_results": {"notes": ["The free electrons' plasma energy is 7.28 eV (8.1 across c and 5.2 along c). The plasmon is given for light polarised across c, where the crystal conducts best. With the transitions between bands, the lowest plasmon lies at 13.30 eV, where that polarisation's ε₁ rises through zero and ε₂, with the free electrons' part, is 0.17.", "For light polarised across c, the ε₂ of the transitions between bands is already over 1 at 0.3 eV, the lowest energy that is looked at, so no onset is given. A clear window, in which it stays under 1 just above the plasmon, is looked for only where the plasmon lies under 5 eV.", "At 633 nm, by axis, ε is −40 + 26i across c and −6.7 + 52i along c. Depending on the polarisation, it reflects 85% across c and 70% along c, a contrast of 15 points.", "The absorption of a small sphere of it in water has no strong, clear peak between 0.5 and 5 eV, but rises to 69 μm² per μm³ by 5 eV. The sphere's plasmon needs ε₁ near −3.5 and a small ε₂.", "From 0.89 eV to 1.10 eV, ε₁ is negative for one polarisation and positive for another. But to count as hyperbolic it has to be larger in size than ε₂ in both, and no such range is 0.05 eV wide. Within that stretch it comes nearest at 0.97 eV, where ε is −57 + 71i across c and 4.4 + 61i along c."]}, "run_times": {"this_property": ["r²SCAN single point with independent-particle optics (9 atoms, 384 k-points, 192-point k-mesh for the optics, 113 bands, k·p interpolation between the k-points): 84 s on 4 vCPUs (Intel Xeon)."]}}